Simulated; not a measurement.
{"formula": "CsSbH2Cl8", "space_group": "P-1", "property": "point defect", "of": {"defect": "H vacancy"}, "method": {"name": "HSE06 supercell at one k-point, with the atoms held where r²SCAN+rVV10 left them after a search in PBEsol, and corrected for its size", "program": "VASP 6.6.1, with our DFT code for the band gap and the permittivities, and pydefect 0.10.1 for the correction"}, "notes": ["Charges from +1 to −1 were calculated, in a supercell of 48 atoms whose images lie 10.8 Å apart. There, at one mean-value k-point, away from Γ, VASP relaxed five defect structures with PBEsol, and then, with r²SCAN+rVV10, the best at each charge that the defect held. A relaxation stops, often at its first step in the second functional, once it is predicted to gain under 4 meV more in the first or 8 meV in the second, and that gain is counted. One that runs out of steps may have up to 50 meV left. The size correction (after Kumagai and Oba) uses a static permittivity of 4.1 to 5.5 by axis.", "VASP then ran HSE06 on three of the defect's structures and on the perfect cell, with the atoms held. Those are the states that were stable in r²SCAN or might become so, and the hybrid hasn't tested any other charge. The valence-band top is the perfect cell's highest level, moved by r²SCAN's step from its k-point to the true top, and the gap of 3.4 eV is HSE06's by our DFT code. These values leave out spin–orbit coupling, which hardly changes the ground state's gap.", "The remaining notes are on the crystal's structure and ground state.", "The gap of a halide in r²SCAN+rVV10 is typically 25 to 35% too narrow, by our tests."], "caution": "Some of these results are doubtful; see the notes after them.", "values": {"host_band_gap_eV": 3.4, "stable_charges": [1, 0, -1], "transition_levels": [{"charges": "+1/0", "above_valence_band_eV": 1.84, "below_conduction_band_eV": 1.56}, {"charges": "0/-1", "above_valence_band_eV": 2.29, "below_conduction_band_eV": 1.11}]}, "structure": {"cell": {"a": 6.291, "b": 6.366, "c": 8.009, "alpha": 75.46, "beta": 82.4, "gamma": 81.78}, "sites": [["Cs", "1a", 0, 0, 0], ["Sb", "1g", 0, 0.5, 0.5], ["H", "2i", 0.3918, 0.1917, 0.2722], ["Cl", "2i", 0.1089, 0.5453, 0.7629], ["Cl", "2i", 0.2154, 0.1492, 0.5417], ["Cl", "2i", 0.3016, 0.6706, 0.3413], ["Cl", "2i", 0.4527, 0.2182, 0.1073]], "relaxed_in": "r²SCAN+rVV10", "starting_structure": "a calculated one from the Alexandria database"}, "ground_state": {"method": "r²SCAN+rVV10", "program": "our DFT code", "energy_above_hull_meV_per_atom": 10, "magnetic_order": "none"}, "notes_on_the_results": {"notes": ["As the Fermi level rises through the gap, the defect's charge goes from +1 to 0, then −1. (+1/0) lies 1.84 eV above the valence-band top and 1.56 eV below the conduction-band bottom. (0/−1) lies 2.29 eV above the valence-band top and 1.11 eV below the conduction-band bottom.", "Counting from the valence-band top, the study from r²SCAN+rVV10's energies, in the same gap, has (+1/0) at 1.53 eV; (0/−1) at 2.23 eV.", "At a charge of −1, its nearest Cl (at first 1.30 Å away) moves about 0.1 Å outwards. At a charge of 0, with one unpaired electron and 77% of the atoms' spin on one Cl, its nearest Cl (at first 1.30 Å away) moves about 0.55 Å outwards. At a charge of +1, its nearest Cl (at first 1.30 Å away) moves about 0.8 Å inwards, and two Cl have formed a bond of 1.96 Å.", "HSE06 often makes so wide a gap too narrow, by a few tenths of an eV or, in the widest, by over 2 eV, so levels may lie further from one edge or both than is given, and one just inside the true gap may be missed."], "on_the_method": {"known_error": "This sort of defect wasn't checked systematically, but donors' levels deeper than 0.1 eV were 0.3 eV from measured ones on average, and anion vacancies' 0.5 eV."}}, "run_times": {"this_property": ["Our DFT code, r²SCAN single point (12 atoms, 45 k-points): 7 s on 4 vCPUs (AMD EPYC).", "Our DFT code, r²SCAN single point (12 atoms, 144 k-points): 7 s on 16 vCPUs (AMD EPYC).", "Our DFT code, r²SCAN single point with band energies, 2 runs (12 atoms, 45 k-points): 6 s (bands at 145 k-points) and 8 s (bands at 67 k-points) on 16 vCPUs.", "Our DFT code, r²SCAN single point with band energies, 2 runs (12 atoms): 24 s (45 k-points, bands at 30 k-points) and 31 s (75 k-points, bands at 4 k-points) on 4 vCPUs (Intel Xeon).", "Our DFT code, HSE06 single point with band energies (12 atoms, 45 k-points, bands at 6 k-points): 2.8 min on 16 vCPUs (Intel Xeon).", "Our DFT code, r²SCAN DFPT Γ-point phonons, permittivity and Born charges with their ground state (12 atoms, 60 k-points, further k-points of its own for the field's response): 40 s on 16 vCPUs (AMD EPYC).", "pydefect, finite-size charge corrections, 6 runs: 2 to 3 s each on 4 vCPUs (AMD EPYC), summing to 17 s.", "Its runs, timed or not, include those on the perfect crystal, and the semilocal search for the defect's structures."]}}